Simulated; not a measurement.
{"formula": "K2SO4", "space_group": "Pnma", "property": "the electronic and static permittivities, Born charges and optical vibrations at Γ", "method": {"name": "the dielectric response, starting from the crystal as relaxed in revPBE", "program": "our DFT code", "run_in": "revPBE", "as_run": ["Our DFT code calculated the response to a field and the vibrations at Γ by perturbation theory in revPBE, for the relaxed crystal."], "by_quantity": ["birefringence: revPBE, of the electrons alone, at long wavelengths; in size", "refractive index: revPBE, of the electrons alone, at long wavelengths"], "in_general": "Perturbation theory gives the electronic permittivity and, except in most magnets, the Born charges. Where it can't take the ground state's functional, another stands in. Harmonic vibrations give the ions' part. Against measurements, r²SCAN's electronic permittivity was typically 5% off (HSE06's 2%), at worst 31% high or 66% low, and the top frequency 3%. Across 120 crystals, r²SCAN's static permittivity was typically 4% off below 20, and 21% above. Our DFT code gives the electrons' response and force constants. A repeat uses VASP. Our own scripts take slopes where runs give only forces or Berry phases, impose symmetry and sum rules, find the modes, and apply Gonze and Lee's formulas."}, "notes": ["Our DFT code calculated the response to a field and the vibrations at Γ by perturbation theory in revPBE, for the relaxed crystal."], "caution": "Some of these results are doubtful; see the notes after them.", "structure": {"cell": {"a": 7.818, "b": 6.013, "c": 10.596}, "sites": [["K", "4c", -0.0058, 0.25, 0.1982], ["K", "4c", 0.3245, 0.25, 0.921], ["S", "4c", 0.2731, 0.25, 0.5874], ["O", "4c", 0.1901, 0.25, 0.4583], ["O", "4c", 0.4636, 0.25, 0.5745], ["O", "8d", 0.2164, 0.0451, 0.6581]], "relaxed_in": "revPBE", "starting_structure": "a measured one from the Crystallography Open Database"}, "values": {"electronic_permittivity": 2.18, "static_permittivity": 9.7, "refractive_index": 1.478, "birefringence": 0.004, "lowest_optical_vibration_at_Γ_in_cm⁻¹": 10, "highest_vibration_at_Γ_without_the_longitudinal_shift_in_cm⁻¹": 1101, "highest_vibration_at_Γ_with_the_longitudinal_shift_in_cm⁻¹": 1120}, "notes_on_the_results": {"notes": ["Electronic permittivity ε∞, with the ions held: 2.19 along a, 2.19 along b and 2.18 along c, with a mean of 2.18. Well below the gap and above the vibrations, the mean gives a refractive index of 1.478, and the birefringence is 0.004.", "Born charges in e, as means over directions: K1 +1.24, K2 +1.20, S +3.05, O1 −1.38 (principal values −2.13, −1.01 and −1.01), O2 −1.34 (principal values −2.17, −0.93 and −0.91), O3 −1.39 (principal values −2.21, −0.99 and −0.97).", "Static permittivity, with the ions free and the cell held: 7.69 along a, 11.5 along b and 10.0 along c, with a mean of 9.74. Of the 7.55 that the ions add to the mean, 1.62 comes from the vibration at 95 cm⁻¹ (kinetic energy 58% K, 32% O and 10% S), 1.08 from that at 46 cm⁻¹ (89% O) and 0.88 from that at 116 cm⁻¹ (68% K, 22% O and 10% S). The polar vibrations' mean frequency, weighted by what each adds and taken over inverse squares, is 77 cm⁻¹.", "Optical vibrations at Γ, without the longitudinal shift, run from 10 to 1101 cm⁻¹, and number 81. The lowest one's kinetic energy is 70% O and 21% K, and the highest one's 54% O and 46% S. With the field that a long polar wave brings, the highest frequency in any direction is 1120 cm⁻¹.", "The lowest frequency is too near zero to tell whether the crystal would distort, since for such a vibration a real one under 20 cm⁻¹ can't be told from an imaginary one."], "on_the_method": {"caveats": ["The lowest frequency is too near zero to tell whether the crystal would distort, since for such a vibration a real one under 20 cm⁻¹ can't be told from an imaginary one."]}}, "run_times": {"this_calculation": ["Our DFT code, revPBE DFPT Γ-point phonons, permittivity and Born charges with their ground state (28 atoms, 24 k-points): 4.1 min on 16 vCPUs (AMD EPYC)."]}}